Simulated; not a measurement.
{"formula": "YTe2", "space_group": "P4/nmm", "property": "surface energy and work function", "of": {"face": "(1 1 1)", "termination": "Y, with Te at 0.30 Å beneath it as cut"}, "method": {"name": "r²SCAN+rVV10 on a slab", "program": "dft", "known_error": "In our r²SCAN tests, work functions were 0.2 eV too low on average and up to 0.7 (37 faces of 16 crystals), and five elements' mean surface energies within 21% of measurement; compounds' are untested."}, "notes": ["The surface stress is rough: in our test on one face of a metal, it went from 0.8 to 1.9 N/m with the mesh and the thickness.", "The cut breaks 13.6 Y–Te (3.25 to 3.26 Å) and 3.4 Te–Te (3.13 Å) bonds per nm², for the two new faces together.", "The slab is bare and stoichiometric. A learned potential (PET-OMat) chose its cut and starting positions, from which r²SCAN+rVV10 relaxed it. A reconstruction may have been missed, and no other thickness was tried.", "The values leave out spin–orbit coupling.", "The remaining notes are on the crystal's structure and ground state.", "A real form can lie above another if it is made at high pressure or temperature. DFT can also misrank two forms, as r²SCAN puts rutile above anatase, and hcp Co above bcc."], "structure": {"origin_choice": 2, "cell": {"a": 4.429, "c": 8.847}, "sites": [["Y", "2c", 0.25, 0.25, 0.271], ["Te", "2a", 0.75, 0.25, 0], ["Te", "2c", 0.25, 0.25, 0.6286]], "relaxed_in": "r²SCAN+rVV10", "starting_structure": "a calculated one from the Materials Project", "slab": {"atoms": 30, "thickness_A": 14.8, "surface_cell": {"a": 6.26, "b": 9.89, "gamma": 71.5}}}, "values": {"surface_energy_J_per_m2": 0.45, "work_function_eV": 4.55, "tensile_surface_stress_averaged_over_directions_N_per_m": 1.7, "outer_atoms_move_out_from_slab_middle_A": {"Y": -0.46}}, "ground_state": {"method": "r²SCAN+rVV10", "program": "dft", "energy_above_hull_meV_per_atom": 40, "magnetic_order": "none"}, "notes_on_the_results": {"notes": ["The remaining notes are on the crystal's structure and ground state.", "Another structure of this formula, one from Alexandria in space group Immm, lies 19 meV per atom below the crystal."]}, "run_times": {"this_property": ["The learned potential PET-OMat, first guess at the structure, which DFT may not use (6 atoms): 11 s on 4 vCPUs (Intel Xeon).", "The learned potential PET-OMat, screening and relaxations of candidate slabs, 3 runs (at most 112 atoms): from 30 s (1 face) to 2.9 min (12 faces) on 16 vCPUs (AMD EPYC), summing to 4.2 min.", "r²SCAN+rVV10 relaxation in a fixed cell, 5 runs (cell with vacuum): from 12 s (12 atoms, 81 k-points, 4 steps) to 2.1 min (48 atoms, 20 k-points, 6 steps) on 16 vCPUs (AMD EPYC), summing to 4.5 min.", "r²SCAN+rVV10 single point, 10 runs: from 7 s (6 atoms, 1,352 k-points) to 1.9 min (48 atoms, 42 k-points, cell with vacuum) on 16 vCPUs (AMD EPYC), summing to 5.5 min.", "r²SCAN+rVV10 single point with band energies (48 atoms, 42 k-points, bands at 17 k-points, cell with vacuum): 2.9 min on 16 vCPUs (AMD EPYC).", "Together these used 4.6 vCPU-hours.", "These runs were for 5 cuts of its faces together."]}}